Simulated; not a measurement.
{"material": "amorphous HfSiO₄", "defect": "Ag in place of Hf", "method": "These results are calculated by density functional theory, in the hybrid HSE06 unless a key names another functional. The film is modelled by 6 periodic cells, with no surface, which were chosen from 8 for a low energy, a wide gap and few dangling bonds. First the learned potential PET-MAD-S 1.6 quenched them from the melt at about 70 K/ps, with springs to keep hot anions from pairing. r²SCAN then aged each by keeping whichever of over 100 local disturbances lowered it, and r²SCAN+rVV10 relaxed it to zero stress. Plain r²SCAN then relaxed its atoms once more. Each site is a random Hf atom of a cell. The film only relaxes about the defect, and isn't melted or annealed with it, so an impurity that was there during growth may be bonded otherwise. Our plane-wave PAW DFT code relaxed each charge at fixed volume and spin, first in r²SCAN (500 eV) from distorted starts and from the neighbouring charges' structures, and then in HSE06 (450 eV) from the best of those, at Γ. Spin–orbit coupling and zero-point motion are left out. Charged cells have Kumagai and Oba's correction, and vertical levels that of Gake et al., both in our own code, with the film's dielectric constants from perturbation theory in r²SCAN, at Γ in one to three of its cells.", "known_error": "In our tests, mostly on vacancies, H and main-group guests in oxides and nitrides, a site's thermodynamic level in HSE06 moved by 0.05 eV in VASP at the same structures (root mean square), by 0.2 in a cell four times as large, and by 0.2 with 60% more starts, which moved a mean of six sites by 0.1. Most hardly moved, and a few by 1 eV or more. Those starts moved HSE06's vertical levels by 0.4 eV, and formation energies in both HSE06 and r²SCAN by 0.2, apart from two sites in Si₃N₄. Where we compared them, HSE06's gaps of such cells lay from about 1.5 eV under measured ones (SiO₂ and AlN) to about 1 over (Nb₂O₅), so whether a level near an edge is in a real film's gap isn't settled.", "check_against_measurements": "In HSE06, eleven vertical levels in amorphous oxides were 0.9 eV from measured absorption, photoemission and detrapping energies (root mean square), which misses our bar of 0.6, though an absorption also has the attraction that these leave out. The error in a change was 1.2 eV, against 2.1 for predicting none. HSE06's thermodynamic levels in two silicate glasses failed against redox potentials in melts: under 80% of pairs were in order, and changes were worse than predicting none. A melt compensates each charge and these cells don't, and the errors follow the defect's charge, by about 1 eV for each unit.", "definitions": "A level is the Fermi level at which two relaxed charges are equal in energy, whatever barrier lies between them. A vertical level keeps the atoms of its first charge, and has no attraction between electron and hole. Each method's edges are its own highest filled and lowest empty levels of the same cell with nothing added. They can be tail states, and they and the film's own traps can lie on the miscoordinated atoms that a fast quench leaves. U is the level at which a charge gains an electron less that at which it loses one. It is given only at sites where every carrier is on or beside the defect, and the spin on the Ag changes in both steps with no bond between anions made or broken, so its mean needn't be the difference of the mean levels. A carrier counts as spread if under about half of it lies in a sphere of 15 atoms' volume. So small a cell can't hold a shallow, hydrogen-like state. A state with no unpaired electron is spin-restricted. Each method has its own state of each charge, which is the lowest that it found, except that one with a spread carrier has to be 0.7 eV lower to count, and one with a carrier trapped elsewhere 0.5 eV. Charges that weren't tried can be lower, as the film itself can trap further carriers. A bond is any contact within 0.45 Å of the covalent radii's sum that no third atom bridges at over 80°. Formation energies have the Fermi level at the method's own valence edge, and exchange atoms with fcc Ag and hcp Hf. They leave out what the glass itself gained, where undoing the defect shows a gain. If the Ag held all the change, its formal valence would be the charge plus 4. An atom's spin or share is that in its Voronoi cell.", "charges_tried": ["0", "−1", "−2", "−3"], "site": "6 of 6", "place_angstrom": [3.26, 10.63, 8.06], "bonds_of_the_Hf_that_was_there_in_r2scan": "O at 1.94, O at 1.95, O at 2.14, O at 2.15, O at 2.23, O at 2.24 Å", "the_host_cells_atoms_by_number_of_bonds_in_r2scan": {"Hf": {"5": 3, "6": 12, "7": 3}, "O": {"2": 36, "3": 36}, "Si": {"4": 18}}, "structure_before_relaxing_made_from_the_r2scan_host": {"lattice_angstrom": [[11.503, -0.005, 0.246], [-0.005, 11.708, -0.087], [0.246, -0.087, 11.244]], "positions_angstrom": {"Hf1": [4.73, 9.12, 5.4], "Hf2": [11.22, 11.03, 1.56], "Hf3": [6.1, 2.56, 10.02], "Hf4": [11.15, 4.14, 5.41], "Hf5": [0.31, 0.24, 9.45], "Hf6": [7.0, 9.18, 3.42], "Hf7": [7.96, 3.81, 1.02], "Hf8": [5.01, 0.48, 4.88], "Hf9": [8.44, 10.36, 5.98], "Hf10": [10.75, 2.57, 1.66], "Hf11": [3.76, 6.9, 3.51], "Hf12": [0.2, 5.58, 2.58], "Hf13": [6.19, 4.19, 4.73], "Hf14": [1.15, 3.53, 7.86], "Hf15": [9.31, 4.44, 9.1], "Hf16": [8.78, 1.14, 3.91], "Hf17": [2.84, 3.65, 4.81], "O18": [5.08, 11.12, 8.54], "O19": [7.39, 2.62, 5.31], "O20": [8.07, 10.08, 10.47], "O21": [9.92, 3.2, 11.4], "O22": [4.56, 1.51, 2.3], "O23": [4.51, 2.45, 4.93], "O24": [8.38, 10.76, 4.04], "O25": [1.13, 10.72, 4.95], "O26": [1.14, 11.14, 7.56], "O27": [5.47, 7.88, 3.83], "O28": [8.85, 7.53, 6.06], "O29": [4.18, 7.17, 1.52], "O30": [2.45, 2.82, 10.64], "O31": [10.13, 10.99, 9.15], "O32": [10.37, 10.15, 6.42], "O33": [10.85, 6.95, 7.58], "O34": [1.98, 6.53, 2.33], "O35": [0.61, 4.25, 0.92], "O36": [5.68, 4.45, 6.58], "O37": [0.27, 2.0, 8.65], "O38": [9.81, 2.66, 5.28], "O39": [4.0, 8.75, 7.37], "O40": [4.64, 1.43, 10.72], "O41": [2.02, 6.72, 7.61], "O42": [6.63, 2.12, 0.71], "O43": [2.31, 2.56, 3.18], "O44": [0.53, 8.11, 9.31], "O45": [8.84, 2.58, 2.45], "O46": [6.76, 9.24, 5.72], "O47": [8.51, 5.93, 8.13], "O48": [2.34, 0.88, 1.07], "O49": [6.34, 3.58, 2.67], "O50": [1.36, 5.11, 4.4], "O51": [9.48, 10.23, 1.32], "O52": [10.56, 0.79, 2.93], "O53": [6.78, 1.02, 3.3], "O54": [6.97, 9.44, 1.51], "O55": [10.72, 6.71, 1.57], "O56": [3.85, 10.98, 6.02], "O57": [3.78, 7.14, 5.62], "O58": [7.65, 5.52, 4.67], "O59": [10.01, 5.72, 10.44], "O60": [7.64, 3.94, 10.27], "O61": [2.98, 5.41, 11.24], "O62": [4.44, 6.16, 8.07], "O63": [8.8, 0.68, 6.1], "O64": [1.87, 8.01, 0.22], "O65": [6.29, 0.24, 6.39], "O66": [1.07, 8.8, 6.71], "O67": [2.98, 0.01, 3.55], "O68": [2.47, 0.39, 9.62], "O69": [3.12, 4.03, 7.05], "O70": [11.27, 0.98, 0.4], "O71": [0.74, 10.19, 10.8], "O72": [3.01, 9.03, 3.99], "O73": [6.84, 1.36, 8.74], "O74": [4.89, 3.74, 9.03], "O75": [7.73, 10.74, 7.99], "O76": [4.26, 5.01, 4.05], "O77": [1.16, 2.95, 5.82], "O78": [8.34, 5.67, 1.42], "O79": [8.46, 7.83, 3.58], "O80": [10.28, 5.95, 4.47], "O81": [1.17, 4.69, 9.47], "O82": [10.96, 4.36, 7.49], "O83": [5.42, 10.47, 3.91], "O84": [8.8, 7.98, 0.19], "O85": [8.98, 8.61, 8.41], "O86": [11.08, 3.72, 3.33], "O87": [8.7, 2.96, 7.78], "O88": [1.09, 10.15, 2.43], "O89": [2.82, 9.36, 9.46], "Si90": [2.98, 1.28, 2.51], "Si91": [8.6, 2.3, 6.36], "Si92": [3.53, 7.18, 7.22], "Si93": [1.56, 8.88, 10.3], "Si94": [0.46, 10.25, 6.33], "Si95": [6.07, 2.03, 2.23], "Si96": [6.41, 0.03, 7.99], "Si97": [2.75, 6.85, 0.89], "Si98": [9.26, 7.24, 7.6], "Si99": [3.07, 1.34, 10.81], "Si100": [0.71, 7.64, 7.78], "Si101": [1.84, 4.31, 10.87], "Si102": [9.43, 6.55, 0.59], "Si103": [4.55, 4.57, 7.71], "Si104": [8.79, 6.67, 4.64], "Si105": [8.82, 10.08, 9.07], "Si106": [8.27, 9.43, 0.6], "Si107": [2.06, 10.32, 3.7], "Ag108": [3.26, 10.63, 8.06]}}, "gap_in_hse06_ev": 5.85, "gap_in_r2scan_ev": 4.68, "levels": [{"charges": "0/−1", "above_valence_edge_in_hse06_ev": 2.07, "below_conduction_edge_in_hse06_ev": 3.78, "above_valence_edge_in_r2scan_ev": 0.8}, {"charges": "−1/−2", "above_valence_edge_in_hse06_ev": 1.68, "below_conduction_edge_in_hse06_ev": 4.17, "above_valence_edge_in_r2scan_ev": 1.11}, {"charges": "−2/−3", "above_valence_edge_in_hse06_ev": 2.73, "below_conduction_edge_in_hse06_ev": 3.12, "above_valence_edge_in_r2scan_ev": 2.17}, {"charges": "0/−2", "above_valence_edge_in_hse06_ev": 1.88, "below_conduction_edge_in_hse06_ev": 3.98, "above_valence_edge_in_r2scan_ev": 0.96}], "vertical_levels": [{"from_charge": "0", "to_charge": "−1", "above_valence_edge_in_hse06_ev": 3.43, "below_conduction_edge_in_hse06_ev": 2.42}, {"from_charge": "−1", "to_charge": "−2", "above_valence_edge_in_hse06_ev": 3.18, "below_conduction_edge_in_hse06_ev": 2.67}, {"from_charge": "−2", "to_charge": "−3", "above_valence_edge_in_hse06_ev": 4.01, "below_conduction_edge_in_hse06_ev": 1.84}, {"from_charge": "−3", "to_charge": "−2", "above_valence_edge_in_hse06_ev": 1.63, "below_conduction_edge_in_hse06_ev": 4.22}], "u_by_charge_in_hse06_ev": {"−2": 1.05}, "states_in_hse06": [{"charge": "0", "unpaired_electrons": 1, "carriers": "on or beside the defect", "lowest_of_the_charges_tried_at_fermi_levels": "below 1.88 eV", "formation_energy_in_r2scan_ev": 11.87, "bonds_of_the_added_Ag": "O at 1.97, O at 2.07, O at 2.29 Å", "new_bonds_between_anions": ["O56–O65 at 1.44 Å"], "atoms_with_most_spin": [{"atom": "Ag108", "spin": 0.53}, {"atom": "O89", "spin": 0.18, "from_the_added_atom_angstrom": 2.0, "bonds": "Si at 1.58, Ag at 1.97 Å"}, {"atom": "O65", "spin": 0.11, "from_the_added_atom_angstrom": 2.1, "bonds": "O at 1.44, Ag at 2.07, Hf at 2.27 Å"}], "other_minima": [{"uncorrected_energy_over_this_in_hse06_ev": -0.13, "unpaired_electrons": 1, "carriers": "some trapped elsewhere in the film"}, {"uncorrected_energy_over_this_in_hse06_ev": 0.91, "unpaired_electrons": 1, "carriers": "some trapped elsewhere in the film"}, {"uncorrected_energy_over_this_in_hse06_ev": 0.98, "unpaired_electrons": 3, "carriers": "some trapped elsewhere in the film"}, {"uncorrected_energy_over_this_in_hse06_ev": 0.98, "unpaired_electrons": 1}], "unpaired_electrons_tried_in_either_method": [1, 3], "starts": {"HSE06": 7, "r²SCAN": 32}, "largest_force_ev_per_angstrom": 0.012, "relaxed_positions_of_atoms_that_moved_over_0.15_angstrom": {"Hf1": [4.54, 9.18, 5.35], "Hf2": [11.28, 11.05, 1.29], "Hf3": [6.24, 2.3, 9.81], "Hf4": [11.2, 4.17, 5.67], "Hf5": [0.15, 0.45, 9.3], "Hf6": [6.74, 9.02, 3.4], "Hf7": [7.99, 3.7, 0.83], "Hf8": [5.58, 0.63, 4.97], "Hf9": [8.47, 9.5, 5.77], "Hf11": [3.5, 6.81, 3.59], "Hf12": [0.13, 5.51, 2.76], "Hf14": [1.33, 3.14, 7.96], "Hf15": [10.16, 4.27, 9.48], "Hf16": [8.81, 0.46, 3.15], "O18": [6.6, 12.38, 8.7], "O19": [7.04, 2.43, 5.37], "O21": [10.16, 3.54, 11.52], "O22": [4.45, 1.65, 2.06], "O23": [4.58, 2.42, 4.75], "O24": [8.26, 10.42, 3.99], "O25": [1.1, 10.91, 4.83], "O26": [0.64, 11.59, 7.35], "O27": [5.21, 7.84, 3.76], "O28": [8.83, 7.33, 6.41], "O29": [3.96, 7.09, 1.61], "O30": [3.05, 3.42, 10.93], "O31": [10.26, 10.69, 9.45], "O32": [10.33, 10.08, 6.18], "O33": [11.07, 7.17, 7.76], "O34": [1.7, 6.77, 2.39], "O35": [0.75, 4.25, 1.15], "O36": [5.59, 4.55, 6.43], "O37": [-0.45, 2.26, 8.7], "O38": [9.27, 1.17, 4.88], "O39": [4.15, 8.83, 7.37], "O40": [4.5, 1.33, 10.29], "O41": [2.14, 6.92, 7.67], "O42": [6.51, 2.11, 0.56], "O44": [1.04, 8.57, 9.28], "O45": [8.86, 2.25, 2.08], "O46": [6.53, 8.96, 5.69], "O47": [9.03, 5.53, 8.32], "O48": [2.22, 1.25, 0.84], "O51": [9.27, 10.64, 1.37], "O52": [10.84, 0.71, 2.76], "O53": [6.72, 0.93, 3.07], "O55": [10.39, 6.47, 1.9], "O56": [3.97, 11.31, 5.73], "O59": [10.32, 5.97, 10.53], "O60": [8.04, 3.41, 10.07], "O61": [2.45, 5.95, 11.1], "O63": [7.0, -0.16, 6.16], "O64": [1.91, 8.53, 0.41], "O65": [4.44, 0.4, 6.92], "O66": [1.13, 9.11, 6.69], "O67": [2.81, -0.12, 3.06], "O68": [2.02, 1.55, 9.39], "O69": [3.17, 3.92, 7.22], "O70": [11.08, 1.1, 0.29], "O71": [1.16, 10.67, 10.61], "O72": [2.85, 9.1, 3.97], "O73": [8.58, 1.47, 7.38], "O74": [5.27, 3.71, 8.9], "O75": [8.21, 10.47, 7.84], "O77": [1.19, 2.83, 5.91], "O78": [8.07, 5.67, 0.99], "O79": [8.47, 7.95, 4.11], "O80": [10.32, 5.96, 4.73], "O81": [0.95, 4.27, 9.69], "O82": [11.41, 4.45, 7.67], "O84": [9.07, 8.17, 0.48], "O85": [9.0, 8.27, 8.78], "O86": [10.95, 3.65, 3.52], "O87": [9.39, 3.53, 6.02], "O88": [0.81, 10.05, 2.37], "O89": [3.54, 9.68, 9.93], "Si90": [2.9, 1.31, 2.33], "Si91": [8.57, 2.18, 5.9], "Si92": [3.66, 7.27, 7.28], "Si93": [2.04, 9.32, 10.31], "Si94": [0.38, 10.48, 6.21], "Si95": [5.99, 2.03, 2.1], "Si96": [7.57, 0.24, 7.61], "Si97": [2.5, 7.15, 0.98], "Si98": [9.48, 6.99, 7.92], "Si99": [3.03, 1.81, 10.67], "Si100": [0.93, 7.96, 7.8], "Si101": [1.83, 4.48, 11.02], "Si104": [8.79, 6.55, 4.9], "Si105": [8.96, 9.83, 9.17], "Si107": [1.89, 10.35, 3.54], "Ag108": [4.12, 10.85, 8.45]}}, {"charge": "−1", "unpaired_electrons": 0, "carriers": "on or beside the defect", "formation_energy_in_r2scan_ev": 12.67, "correction_included_in_hse06_ev": 0.37, "bonds_of_the_added_Ag": "O at 1.98, O at 1.99, O at 2.00, O at 2.13 Å", "other_minima": [{"uncorrected_energy_over_this_in_hse06_ev": 0.04, "unpaired_electrons": 2, "carriers": "some trapped elsewhere in the film"}], "unpaired_electrons_tried_in_either_method": [0, 2], "starts": {"HSE06": 3, "r²SCAN": 42}, "largest_force_ev_per_angstrom": 0.011, "relaxed_positions_of_atoms_that_moved_over_0.15_angstrom": {"Hf1": [4.53, 9.1, 5.61], "Hf2": [11.31, 11.04, 1.34], "Hf3": [6.46, 2.28, 9.83], "Hf4": [11.17, 4.27, 5.66], "Hf5": [0.13, 0.42, 9.33], "Hf6": [6.69, 9.1, 3.55], "Hf7": [8.05, 3.72, 0.91], "Hf8": [5.57, 0.6, 5.32], "Hf9": [8.42, 9.69, 5.9], "Hf10": [10.91, 2.58, 1.79], "Hf11": [3.53, 6.81, 3.58], "Hf12": [0.26, 5.57, 2.72], "Hf14": [1.28, 3.13, 7.95], "Hf15": [10.15, 4.31, 9.52], "Hf16": [8.84, 0.47, 3.23], "Hf17": [2.85, 3.47, 4.78], "O18": [7.31, 12.31, 9.3], "O19": [7.04, 2.45, 5.31], "O20": [7.98, 9.97, 10.57], "O21": [10.22, 3.56, 11.58], "O22": [4.5, 1.67, 2.08], "O23": [4.45, 2.25, 4.9], "O24": [8.26, 10.46, 4.04], "O25": [1.14, 10.91, 4.85], "O26": [0.66, 11.56, 7.38], "O27": [5.2, 7.86, 3.83], "O28": [8.84, 7.39, 6.45], "O29": [4.1, 7.01, 1.61], "O30": [3.13, 3.34, 10.92], "O31": [10.2, 10.72, 9.48], "O32": [10.35, 10.12, 6.21], "O33": [11.04, 7.24, 7.88], "O34": [1.78, 6.9, 2.25], "O35": [0.86, 4.28, 1.15], "O36": [5.56, 4.46, 6.45], "O37": [-0.45, 2.24, 8.73], "O38": [9.32, 1.2, 4.95], "O39": [4.12, 8.53, 7.52], "O40": [4.55, 1.2, 10.14], "O42": [6.52, 2.2, 0.6], "O44": [1.29, 8.55, 9.2], "O45": [8.93, 2.28, 2.14], "O46": [6.53, 8.94, 5.79], "O47": [9.03, 5.58, 8.38], "O48": [2.35, 1.15, 0.81], "O49": [6.47, 3.51, 2.66], "O50": [1.51, 5.15, 4.39], "O51": [9.31, 10.64, 1.44], "O52": [10.89, 0.72, 2.8], "O53": [6.79, 0.89, 3.06], "O55": [10.46, 6.52, 1.93], "O56": [4.3, 11.06, 6.44], "O59": [10.32, 5.99, 10.59], "O60": [8.13, 3.49, 10.12], "O61": [2.57, 5.94, 11.06], "O62": [4.36, 5.93, 8.16], "O63": [7.28, -0.18, 6.16], "O64": [2.47, 8.63, 0.13], "O65": [5.77, 1.07, 7.57], "O66": [1.14, 9.06, 6.64], "O67": [2.86, -0.14, 3.08], "O68": [2.04, 1.53, 9.38], "O69": [3.19, 3.71, 7.26], "O70": [11.17, 1.1, 0.34], "O71": [1.1, 10.58, 10.64], "O72": [2.87, 9.06, 4.07], "O73": [8.4, 1.65, 7.44], "O74": [5.34, 3.63, 8.95], "O75": [8.1, 10.49, 7.91], "O78": [8.12, 5.67, 1.11], "O79": [8.41, 7.98, 4.12], "O80": [10.33, 6.03, 4.74], "O81": [1.03, 4.26, 9.69], "O82": [11.37, 4.46, 7.69], "O83": [5.37, 10.58, 4.2], "O84": [9.06, 8.18, 0.57], "O85": [8.94, 8.32, 8.84], "O86": [11.01, 3.73, 3.52], "O87": [9.39, 3.57, 5.98], "O88": [0.9, 10.0, 2.37], "O89": [3.41, 10.34, 9.49], "Si90": [2.97, 1.27, 2.33], "Si91": [8.55, 2.22, 5.92], "Si92": [3.59, 7.04, 7.28], "Si93": [2.23, 9.49, 10.12], "Si94": [0.41, 10.46, 6.22], "Si96": [7.42, 0.36, 7.77], "Si97": [2.7, 7.2, 0.86], "Si98": [9.44, 7.06, 7.97], "Si99": [3.08, 1.74, 10.62], "Si100": [0.97, 7.93, 7.76], "Si101": [1.94, 4.46, 11.0], "Si103": [4.63, 4.39, 7.74], "Si104": [8.8, 6.64, 4.94], "Si105": [8.87, 9.89, 9.23], "Si106": [8.24, 9.54, 0.76], "Si107": [1.94, 10.31, 3.57], "Ag108": [4.41, 11.63, 8.35]}}, {"charge": "−2", "unpaired_electrons": 1, "carriers": "on or beside the defect", "lowest_of_the_charges_tried_at_fermi_levels": "above 1.88 eV and below 2.73 eV", "formation_energy_in_r2scan_ev": 13.78, "correction_included_in_hse06_ev": 0.96, "bonds_of_the_added_Ag": "O at 2.04, O at 2.15, O at 2.20 Å", "atoms_with_most_spin": [{"atom": "Ag108", "spin": 0.5}, {"atom": "O56", "spin": 0.2, "from_the_added_atom_angstrom": 2.2, "bonds": "Hf at 2.03, Hf at 2.08, Ag at 2.20 Å"}, {"atom": "O89", "spin": 0.14, "from_the_added_atom_angstrom": 2.0, "bonds": "Si at 1.58, Ag at 2.04 Å"}, {"atom": "O65", "spin": 0.1, "from_the_added_atom_angstrom": 2.1, "bonds": "Si at 1.67, Hf at 2.10, Ag at 2.15 Å"}], "unpaired_electrons_tried_in_either_method": [1], "starts": {"HSE06": 2, "r²SCAN": 32}, "largest_force_ev_per_angstrom": 0.022, "relaxed_positions_of_atoms_that_moved_over_0.15_angstrom": {"Hf3": [6.39, 2.25, 9.87], "Hf4": [11.09, 3.98, 5.59], "Hf5": [0.14, 0.41, 9.44], "Hf6": [6.83, 9.21, 3.4], "Hf7": [8.0, 3.69, 0.93], "Hf8": [5.51, 0.55, 5.19], "Hf9": [8.57, 9.81, 5.72], "Hf10": [10.8, 2.55, 1.83], "Hf12": [0.17, 5.59, 2.79], "Hf13": [6.17, 4.35, 4.49], "Hf14": [1.28, 3.06, 7.97], "Hf15": [10.12, 4.28, 9.51], "Hf16": [8.71, 0.98, 3.88], "Hf17": [2.83, 3.47, 4.84], "O18": [7.24, 12.38, 9.14], "O19": [7.38, 2.71, 4.99], "O20": [7.9, 9.91, 10.34], "O21": [10.13, 3.39, 11.55], "O22": [4.46, 1.67, 2.05], "O23": [4.51, 2.26, 4.83], "O24": [8.46, 10.63, 3.86], "O25": [1.3, 10.94, 4.94], "O26": [0.76, 11.59, 7.49], "O28": [8.88, 7.35, 6.39], "O30": [3.09, 3.4, 11.01], "O31": [10.09, 10.94, 9.36], "O32": [10.46, 10.26, 6.19], "O33": [11.13, 7.14, 7.78], "O34": [1.8, 6.83, 2.37], "O35": [0.73, 4.27, 1.16], "O36": [5.66, 4.36, 6.35], "O37": [-0.46, 2.21, 8.79], "O38": [9.79, 2.01, 5.35], "O39": [4.39, 8.57, 7.44], "O40": [4.57, 1.33, 10.28], "O41": [2.19, 6.89, 7.7], "O43": [2.23, 2.44, 3.21], "O44": [1.05, 8.54, 9.31], "O45": [8.82, 2.41, 2.35], "O47": [9.05, 5.75, 8.56], "O48": [2.29, 1.19, 0.84], "O50": [1.34, 4.97, 4.5], "O51": [9.42, 10.26, 1.1], "O55": [10.51, 6.7, 1.92], "O56": [4.12, 11.04, 6.05], "O58": [7.58, 5.72, 4.51], "O59": [10.48, 5.8, 10.7], "O60": [8.04, 3.55, 10.15], "O61": [2.46, 5.94, 11.11], "O62": [4.5, 5.93, 8.01], "O63": [7.64, 0.2, 5.82], "O64": [2.24, 8.6, 0.26], "O65": [5.78, 0.77, 7.26], "O66": [1.18, 9.1, 6.73], "O67": [2.87, -0.15, 3.07], "O68": [2.05, 1.56, 9.45], "O69": [3.2, 3.75, 7.13], "O70": [11.1, 1.05, 0.47], "O71": [0.96, 10.57, 10.78], "O73": [8.15, 2.04, 7.48], "O74": [5.32, 3.55, 8.83], "O75": [8.08, 10.67, 7.69], "O77": [1.17, 2.75, 5.9], "O78": [8.23, 5.6, 1.24], "O79": [8.55, 8.13, 4.13], "O80": [10.32, 6.03, 4.62], "O81": [1.03, 4.23, 9.67], "O82": [11.35, 4.33, 7.68], "O85": [9.11, 8.53, 8.56], "O86": [10.91, 3.74, 3.51], "O87": [9.17, 4.24, 6.28], "O88": [0.82, 10.03, 2.52], "O89": [3.23, 10.19, 9.54], "Si90": [2.93, 1.29, 2.34], "Si91": [8.56, 2.79, 6.11], "Si92": [3.73, 7.12, 7.26], "Si93": [2.03, 9.45, 10.24], "Si94": [0.52, 10.53, 6.3], "Si96": [7.41, 0.54, 7.57], "Si97": [2.6, 7.18, 0.92], "Si98": [9.52, 7.1, 7.9], "Si99": [3.1, 1.8, 10.68], "Si100": [0.98, 7.94, 7.82], "Si101": [1.85, 4.46, 11.04], "Si103": [4.68, 4.36, 7.62], "Si104": [8.83, 6.69, 4.87], "Ag108": [4.31, 11.32, 8.22]}}, {"charge": "−3", "unpaired_electrons": 0, "carriers": "on or beside the defect", "lowest_of_the_charges_tried_at_fermi_levels": "above 2.73 eV", "formation_energy_in_r2scan_ev": 15.95, "correction_included_in_hse06_ev": 1.97, "bonds_of_the_added_Ag": "O at 2.13, O at 2.42, O at 2.49 Å", "other_minima": [{"uncorrected_energy_over_this_in_hse06_ev": 0.11, "unpaired_electrons": 0}], "unpaired_electrons_tried_in_either_method": [0, 2], "starts": {"HSE06": 2, "r²SCAN": 29}, "largest_force_ev_per_angstrom": 0.041, "relaxed_positions_of_atoms_that_moved_over_0.15_angstrom": {"Hf1": [4.61, 9.24, 5.43], "Hf3": [6.35, 2.25, 9.86], "Hf4": [11.08, 3.93, 5.61], "Hf5": [0.13, 0.4, 9.46], "Hf6": [6.84, 9.18, 3.37], "Hf7": [7.98, 3.7, 0.91], "Hf8": [5.49, 0.57, 5.15], "Hf9": [8.57, 9.86, 5.69], "Hf10": [10.77, 2.55, 1.82], "Hf12": [0.14, 5.57, 2.82], "Hf13": [6.13, 4.3, 4.5], "Hf14": [1.27, 3.02, 7.98], "Hf15": [10.12, 4.26, 9.51], "Hf16": [8.69, 0.98, 3.89], "Hf17": [2.82, 3.48, 4.86], "O18": [7.21, 12.39, 9.11], "O19": [7.4, 2.71, 4.98], "O20": [7.9, 9.88, 10.31], "O21": [10.11, 3.38, 11.54], "O22": [4.45, 1.65, 2.05], "O23": [4.57, 2.36, 4.79], "O24": [8.48, 10.62, 3.8], "O25": [1.29, 10.94, 4.97], "O26": [0.74, 11.66, 7.49], "O28": [8.83, 7.28, 6.4], "O29": [4.0, 7.16, 1.56], "O30": [3.06, 3.42, 11.04], "O31": [10.07, 10.94, 9.34], "O32": [10.45, 10.27, 6.19], "O33": [11.13, 7.12, 7.71], "O34": [1.78, 6.75, 2.45], "O35": [0.68, 4.25, 1.17], "O36": [5.67, 4.39, 6.37], "O37": [-0.46, 2.2, 8.82], "O38": [9.82, 2.03, 5.35], "O39": [4.46, 8.6, 7.37], "O40": [4.58, 1.4, 10.37], "O41": [2.21, 7.0, 7.8], "O44": [0.83, 8.49, 9.39], "O45": [8.8, 2.44, 2.35], "O47": [9.06, 5.75, 8.59], "O48": [2.25, 1.21, 0.86], "O49": [6.31, 3.59, 2.52], "O50": [1.3, 4.94, 4.54], "O51": [9.39, 10.27, 1.08], "O54": [6.98, 9.22, 1.44], "O55": [10.51, 6.68, 1.91], "O56": [4.08, 11.1, 5.81], "O57": [3.61, 7.15, 5.62], "O58": [7.56, 5.68, 4.49], "O59": [10.52, 5.77, 10.7], "O60": [8.02, 3.56, 10.14], "O61": [2.42, 5.94, 11.15], "O62": [4.49, 5.97, 7.98], "O63": [7.73, 0.2, 5.77], "O64": [1.94, 8.54, 0.41], "O65": [5.83, 0.8, 7.14], "O66": [1.15, 9.15, 6.83], "O67": [2.84, -0.14, 3.06], "O68": [2.04, 1.56, 9.47], "O69": [3.2, 3.77, 7.13], "O70": [11.07, 1.06, 0.48], "O71": [0.9, 10.58, 10.79], "O73": [8.2, 2.03, 7.48], "O74": [5.3, 3.59, 8.84], "O75": [8.07, 10.68, 7.66], "O77": [1.18, 2.71, 5.92], "O78": [8.23, 5.62, 1.2], "O79": [8.55, 8.11, 4.13], "O80": [10.29, 6.01, 4.61], "O81": [1.03, 4.23, 9.67], "O82": [11.35, 4.29, 7.68], "O83": [5.54, 10.57, 3.87], "O85": [9.13, 8.53, 8.52], "O86": [10.9, 3.71, 3.52], "O87": [9.17, 4.24, 6.29], "O88": [0.77, 10.05, 2.56], "O89": [3.17, 9.89, 9.63], "Si90": [2.92, 1.29, 2.35], "Si91": [8.57, 2.79, 6.11], "Si92": [3.71, 7.19, 7.25], "Si93": [1.89, 9.35, 10.32], "Si94": [0.5, 10.56, 6.33], "Si96": [7.4, 0.56, 7.54], "Si97": [2.51, 7.17, 0.99], "Si98": [9.52, 7.09, 7.88], "Si99": [3.09, 1.82, 10.71], "Si100": [0.93, 7.96, 7.88], "Si101": [1.81, 4.46, 11.05], "Si103": [4.67, 4.4, 7.62], "Si104": [8.8, 6.66, 4.86], "Si106": [8.22, 9.35, 0.45], "Ag108": [4.23, 11.15, 8.3]}}]}